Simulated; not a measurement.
{"formula": "La6SbP3S2", "space_group": "C2/m", "property": "plasma frequency and Fermi velocity", "method": {"name": "r²SCAN+rVV10", "program": "The DFT code and BoltzTraP2 26.3.1", "known_error": "In our tests on 28 metals, its plasma frequencies missed the measured ones by 13% in the median and were mostly too high, most of all in the magnets Fe and FeSn, at 1.7 and 2.6 times the measured."}, "notes": ["BoltzTraP2 interpolated the bands from 1171 irreducible k-points. The sums over the Fermi surface are at 300 K, without spin–orbit coupling. The plasma frequency is Drude's, unscreened. All electrons are taken to have one mean free path λ, which isn't calculated. Correlations that make electrons heavier are left out."], "values": {"plasma_frequency_eV": 3.43, "rms_fermi_velocity_1e5_m_per_s": 6.37, "resistivity_times_mean_free_path_1e-16_ohm_m2": 27.3, "lowest_plasma_frequency_eV": 3.29, "highest_plasma_frequency_eV": 3.52, "resistivity_times_mean_free_path_along_best_axis_1e-16_ohm_m2": 26.1, "resistivity_times_mean_free_path_along_worst_axis_1e-16_ohm_m2": 29.7}, "structure": {"cell": {"a": 18.746, "b": 4.288, "c": 8.617, "beta": 103.66}, "sites": [["La", "4i", 0.1653, 0, 0.5866], ["La", "4i", 0.1724, 0, 0.0821], ["La", "4i", 0.4998, 0, 0.2654], ["Sb", "2a", 0, 0, 0], ["P", "2c", 0, 0, 0.5], ["P", "4i", 0.3337, 0, 0.1699], ["S", "4i", 0.3306, 0, 0.6629]], "relaxed_in": "r²SCAN+rVV10", "starting_structure": "a calculated one from the Alexandria database"}, "ground_state": {"method": "r²SCAN+rVV10", "program": "dft", "energy_above_hull_meV_per_atom": 36, "magnetic_order": "none"}, "notes_on_the_results": {"notes": ["The plasma frequency is 3.52 eV at 23° from [101], 3.48 along b and 3.29 at 19° from [10−1], with a root mean square of 3.43. On their own k-mesh, these sums have 0.31 states per eV and atom at the Fermi level.", "The resistivity times λ is 26.1 × 10⁻¹⁶ Ω m² along b, 26.5 at 28° from [101] and 29.7 at 13° from [10−1], with a harmonic mean of 27.3."]}, "run_times": {"this_property": ["r²SCAN+rVV10 single point with band energies, 7 runs (12 atoms, 135 k-points): from 15 s (bands at 69 k-points) to 54 s (bands at 1,171 k-points) on 16 vCPUs (AMD EPYC), summing to 3.5 min.", "BoltzTraP2, band interpolation and Boltzmann transport, 4 runs (12 atoms, 4 bands): from 3 s (429 irreducible k-points) to 7 s (1,171 irreducible k-points) on 4 vCPUs (AMD EPYC), summing to 18 s.", "Together these used 57 vCPU-minutes."]}}